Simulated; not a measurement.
{"formula": "Hf2Rh2Ag", "space_group": "P4/mbm", "property": "relaxed structure and formation energy", "method": {"name": "r²SCAN", "program": "dft", "known_error": "On alloys and other crystals with few anions or none in our tests, it missed measured formation enthalpies by 0.05 eV per atom and volumes by 1.5% on average. Its competing phases and elements may have used any of our builds. Put on one zero, their energies agreed within 0.13 meV per atom in nine of ten, but about one magnetic run in fifty ended in another state."}, "notes": ["A learned potential took the relaxation's first steps, and DFT finished it. No distortion of lower symmetry was looked for, except any that an order of spins or orbitals brings, so the crystal may be unstable against one.", "The values with spin–orbit coupling rest on a further run, with no atom moved. All the others leave it out.", "The hull is built from a list of measured and predicted phases of these elements, in the same method. Most of those were relaxed by a learned potential and then loosely by DFT, which in a few left the potential's cell as it was.", "In our tests the cohesive energies of 22 transition metals missed by 0.4 eV per atom on average, and a compound carries its elements' errors in proportion.", "The states at the Fermi level are averaged over about 0.1 eV.", "The formation energy is relative to hcp Hf, fcc Rh and fcc Ag.", "Our list of phases has no other structure of this formula, so none was compared."], "structure": {"cell": {"a": 7.536, "c": 3.138}, "sites": [["Hf", "4g", 0.1603, 0.6603, 0], ["Rh", "4h", 0.3628, 0.8628, 0.5], ["Ag", "2b", 0, 0, 0.5]], "relaxed_in": "r²SCAN", "before_relaxation": {"source": "a calculated one from the Alexandria database", "space_group": "P4/mbm", "cell": {"a": 7.581, "c": 3.155}, "sites": [["Hf", "4g", 0.1604, 0.6604, 0], ["Rh", "4h", 0.3627, 0.8627, 0.5], ["Ag", "2b", 0, 0, 0.5]]}}, "values": {"formation_energy_eV_per_atom": -0.646, "energy_above_hull_meV_per_atom": 111, "cohesive_energy_eV_per_atom": 5.94, "band_gap_eV": 0.0, "states_at_fermi_level_per_eV_per_atom": 0.66, "unenhanced_sommerfeld_coefficient_mJ_per_K2_per_mol_of_atoms": 1.55, "density_g_per_cm3": 12.5, "volume_Å3_per_atom": 17.82, "magnetic_order": "none", "formation_energy_with_spin_orbit_eV_per_atom": -0.65, "band_gap_with_spin_orbit_eV": 0.0, "states_at_fermi_level_with_spin_orbit_per_eV_per_atom": 0.66, "dimensions_of_bonding": 3, "is_polar": false, "nearest_neighbours_Å": {"Hf–Rh": 2.67, "Rh–Ag": 2.92}, "neighbours": {"Hf": "6 Rh (2 at 2.67 and 4 at 2.74 Å), 3 Hf (2 at 3.14 and 1 at 3.42 Å) and 4 Ag at 3.24 Å", "Rh": "6 Hf (2 at 2.67 and 4 at 2.74 Å), 2 Ag at 2.92 Å and 3 Rh (1 at 2.93 and 2 at 3.14 Å)", "Ag": "4 Rh at 2.92 Å, 2 Ag at 3.14 Å and 8 Hf at 3.24 Å"}, "lowest_mixture_of_other_formulas": [{"formula": "HfRh", "space_group": "Cmcm", "share_of_atoms": 0.8, "formation_energy_eV_per_atom": -0.946, "structure_is_by_analogy": true}, {"formula": "Ag", "share_of_atoms": 0.2}], "energy_above_that_mixture_meV_per_atom": 111}, "notes_on_the_results": {"notes": ["No lower state came from starting with parallel or opposed spins."]}, "run_times": {"relaxation_and_ground_state": ["The learned potential PET-MAD, first guess at the structure, which DFT may not use (10 atoms): 13 s on 4 vCPUs (AMD EPYC).", "r²SCAN single point, 15 runs: from 9 s (10 atoms, 192 k-points, light settings) to 51 s (10 atoms, 192 k-points, spin-polarised, light settings) on 4 vCPUs, summing to 6.6 min.", "r²SCAN single point (20 atoms, 96 k-points, spin-polarised, light settings): 27 s on 16 vCPUs (Intel Xeon).", "r²SCAN relaxation (10 atoms, 216 k-points, 7 steps): 46 s on 4 vCPUs (Intel Xeon).", "r²SCAN single point with band energies (10 atoms, 252 k-points, bands at 148 k-points): 13 s on 16 vCPUs (Intel Xeon).", "r²SCAN single point with density of states (10 atoms, 108 k-points, 864-point k-mesh for the density of states): 34 s on 4 vCPUs (Intel Xeon).", "r²SCAN+SOC single point with density of states (10 atoms, 108 k-points, 864-point k-mesh for the density of states): 16 s on 16 vCPUs (AMD EPYC).", "Together these used 48 vCPU-minutes."]}}